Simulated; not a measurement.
{"formula": "CsRb2PuBr5", "space_group": "Immm", "property": "band gap", "method": {"name": "HSE06, without phonons or spin–orbit coupling", "program": "dft", "known_error": "We have no test on such magnets, and in our tests on four magnetic dioxides of actinides HSE06 missed the measured gap by 0.3 eV on average."}, "notes": ["HSE06 with spin–orbit coupling isn't set up here for magnets.", "Spin–orbit coupling, which is left out, splits a partly filled f shell, and may change this gap markedly.", "Coordinates of k are in the reciprocal axes of the conventional cell.", "The remaining notes are on the crystal's structure and ground state.", "A partly filled 5f shell has several states in r²SCAN, and a calculation can end in one that is up to 0.1 eV per atom above the lowest, with another gap and another ranking of the magnetic orders. In our tests, r²SCAN's volumes for metals with moments on plutonium ran from 6% too small to 10% too large. In our tests, r²SCAN put plutonium's dihalides, Pu₂Cl₅ and Pu₂Br₅ 50 to 150 meV per atom below mixtures of the metal and the trihalide. That is doubtful, since a study of the phase diagram of Pu and PuCl₃ found no lower chloride (Los Alamos report LADC-5728).", "The ground state's moments on plutonium are the spins alone, without the orbital moments that spin–orbit coupling brings. The real moments on plutonium, and their order, may be quite different, and in many such metals they vanish.", "DFT can miss strong correlation in the 5f bands of plutonium, so the real states at the Fermi level may be quite different.", "Without a U, r²SCAN+rVV10 can turn an insulating oxide or halide with moments into a metal.", "r²SCAN+rVV10 can give a metal moments that are too large, or that the real one lacks, and can choose the wrong order."], "caution": "The crystal's structure or ground state is in some doubt; see the notes after the results.", "values": {"band_gap_eV": 0.81, "gap_type": "direct", "valence_top_at": "Γ", "conduction_bottom_at": "Γ", "least_direct_gap_eV": 0.81, "band_gap_with_spin_orbit_eV": null}, "structure": {"cell": {"a": 5.692, "b": 7.989, "c": 16.534}, "sites": [["Cs", "2a", 0, 0, 0], ["Rb", "4j", 0.5, 0, 0.2963], ["Pu", "2c", 0.5, 0.5, 0], ["Br", "2d", 0.5, 0, 0.5], ["Br", "8l", 0, 0.2524, 0.3677]], "relaxed_in": "r²SCAN+rVV10", "starting_structure": "a calculated one from the Alexandria database"}, "ground_state": {"method": "r²SCAN+rVV10", "program": "dft", "energy_above_hull_meV_per_atom": 58, "band_gap_eV": 0.0, "band_gap_with_spin_orbit_eV": 0.0, "magnetic_order": "ferromagnetic", "kind_of_order_is_decided_in_this_method": false}, "notes_on_the_results": {"notes": ["Both edges belong to the majority spin.", "The valence bands are as high at the zone-boundary point k = (0, 0.5, 0.5), to within 0.01 eV.", "The structure was relaxed as a metal's, since r²SCAN+rVV10 leaves it no gap.", "The remaining notes are on the crystal's structure and ground state.", "The magnetic order is undecided, since the lowest states are too close to rank with confidence.", "Spin–orbit coupling takes the ground state's density of states at the Fermi level from 0.12 to 0.49 per eV per atom."]}, "run_times": {"this_property": ["HSE06 single point with band energies, 2 runs (9 atoms, 48 k-points, spin-polarised): 7.2 min (bands at 3 k-points) and 10 min (bands at 4 k-points) on 16 vCPUs (Intel Xeon).", "HSE06 single point with band energies (9 atoms, 48 k-points, bands at 3 k-points, spin-polarised): 11 min on 32 vCPUs (Intel Xeon).", "PBEsol+U single point, 2 runs (9 atoms, 9 k-points, spin-polarised): 10 to 11 s each on 4 vCPUs (Intel Xeon).", "PBEsol+U search for the lowest filling of the orbitals (9 atoms, 9 k-points, spin-polarised, light settings): 55 s on 4 vCPUs (Intel Xeon).", "Together these used 11 vCPU-hours."]}}